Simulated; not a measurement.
{"formula": "SrGdAuTe3", "space_group": "Cmcm", "property": "band gap", "method": {"name": "HSE06, without phonons or spin–orbit coupling, but for the values that name the coupling", "program": "dft", "known_error": "In our tests on 150 semiconductors to which it gave 1 to 4 eV, HSE06 missed the measured gap by 0.3 eV on average, and was up to about 1 eV too narrow in ionic ones."}, "notes": ["That is with the moments along c, and is only an estimate, since a magnet's band edges may be other states in the two methods.", "Coordinates of k are in the reciprocal axes of the conventional cell.", "The remaining notes are on the crystal's structure and ground state.", "r²SCAN+rVV10 can choose the wrong magnetic order, or give one to a crystal that really has none."], "caution": "The crystal's structure or ground state is in some doubt; see the notes after the results.", "values": {"band_gap_eV": 1.17, "gap_type": "indirect", "valence_top_at": "Γ", "conduction_bottom_at": "zone-boundary point k = (0, 1, 0.5)", "least_direct_gap_eV": 1.37, "least_direct_gap_at": "Γ", "band_gap_with_spin_orbit_eV": 0.99}, "structure": {"cell": {"a": 4.373, "b": 14.658, "c": 11.388}, "sites": [["Sr", "4c", 0, 0.2371, 0.25], ["Gd", "4a", 0, 0, 0], ["Au", "4c", 0, 0.5325, 0.25], ["Te", "4c", 0, 0.9119, 0.25], ["Te", "8f", 0, 0.3549, 0.5567]], "relaxed_in": "r²SCAN+rVV10", "starting_structure": "a calculated one from the Alexandria database"}, "ground_state": {"method": "r²SCAN+rVV10", "program": "dft", "energy_above_hull_meV_per_atom": 4, "band_gap_eV": 0.85, "band_gap_with_spin_orbit_eV": 0.67, "magnetic_order": "antiferromagnetic", "kind_of_order_is_decided_in_this_method": false}, "notes_on_the_results": {"notes": ["The gap with spin–orbit coupling is HSE06's, less the 0.18 eV that the coupling takes from the gap in r²SCAN+rVV10 on this structure.", "The remaining notes are on the crystal's structure and ground state.", "The magnetic order is undecided, since the lowest states are too close to rank with confidence.", "The gap depends on the order: in r²SCAN+rVV10 and on the same k-points, another state, with a net moment of 7.0 μB per formula unit, has a gap that is 0.17 eV narrower."]}, "run_times": {"this_property": ["HSE06 single point with band energies (12 atoms, 24 k-points, bands at 5 k-points, spin-polarised): 69 s on 16 vCPUs (Intel Xeon).", "PBEsol+U single point (12 atoms, 10 k-points, spin-polarised): 10 s on 4 vCPUs (AMD EPYC).", "HSE06 single point (12 atoms, 24 k-points, spin-polarised): 44 s on 16 vCPUs (Intel Xeon).", "Together these used 31 vCPU-minutes."]}}